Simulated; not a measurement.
{"formula": "Zr2FePtBi2", "space_group": "I-42d", "property": "infrared spectrum", "method": {"name": "r²SCAN, from the harmonic vibrations at Γ and the Born charges", "program": "dft", "known_error": "In our tests of r²SCAN on 200 measured infrared and Raman lines of 41 crystals, half of the frequencies were within 1.6% and nine in ten within 7%, soft ones worst, but no intensity was compared with a measurement."}, "notes": ["By symmetry, the optical modes are 2A1 + 4B1, seen in Raman spectra alone; 5B2 + 9E, seen in both Raman and infrared spectra; and 4A2, seen in neither.", "Only a few kinds of bond are examined in naming a mode's motion, so it may also stretch others.", "The lines are at their harmonic, transverse frequencies. Stability away from Γ wasn't calculated. Intensities are areas, averaged over directions and for a mole of the formula as it's written. A relative one has the largest as 100, and is null where symmetry forbids the line. Brackets give the direction of the field that is absorbed. Only the main shares of the kinetic energy are given.", "The values leave out spin–orbit coupling.", "The remaining notes are on the crystal's structure and ground state.", "r²SCAN puts the magnetic metals Cr, Fe and Co too low in energy beside many of their compounds, so one that has been made can seem unstable, most of all where that element is among its competing phases."], "caution": "The crystal's structure or ground state is in some doubt; see the notes after the results.", "structure": {"cell": {"a": 6.374, "c": 12.62}, "sites": [["Zr", "8d", 0.2437, 0.25, 0.125], ["Fe", "4a", 0, 0, 0], ["Pt", "4b", 0, 0, 0.5], ["Bi", "8d", 0.7707, 0.25, 0.125]], "relaxed_in": "r²SCAN", "starting_structure": "a calculated one from the Open Quantum Materials Database"}, "values": {"infrared_active_lines": 14, "strongest_line_cm-1": 233, "its_intensity_km_per_mol": 1527, "total_intensity_km_per_mol": 3339, "highest_polar_longitudinal_frequency_cm-1": 268, "lines": [{"frequency_cm-1": 76, "symmetry": "A2", "relative_intensity": null, "raman_active": false, "kinetic_energy": "Bi 70%, Zr 30%"}, {"frequency_cm-1": 77, "symmetry": "B2 (∥ c)", "relative_intensity": 3, "raman_active": true, "kinetic_energy": "Bi 72%, Zr 18%"}, {"frequency_cm-1": 79, "symmetry": "E (⊥ c)", "relative_intensity": 0, "raman_active": true, "kinetic_energy": "Bi 68%"}, {"frequency_cm-1": 83, "symmetry": "B1", "relative_intensity": null, "raman_active": true, "kinetic_energy": "Bi 70%"}, {"frequency_cm-1": 84, "symmetry": "A1", "relative_intensity": null, "raman_active": true, "kinetic_energy": "Bi 78%, Zr 22%"}, {"frequency_cm-1": 89, "symmetry": "A2", "relative_intensity": null, "raman_active": false, "kinetic_energy": "Bi 81%, Zr 19%"}, {"frequency_cm-1": 102, "symmetry": "E (⊥ c)", "relative_intensity": 0, "raman_active": true, "kinetic_energy": "Bi 66%, Pt 29%"}, {"frequency_cm-1": 117, "symmetry": "B1", "relative_intensity": null, "raman_active": true, "kinetic_energy": "Pt 79%", "motion": "stretches Pt–Bi"}, {"frequency_cm-1": 120, "symmetry": "B2 (∥ c)", "relative_intensity": 4, "raman_active": true, "kinetic_energy": "Pt 62%, Zr 18%, Bi 18%", "motion": "stretches Pt–Bi"}, {"frequency_cm-1": 121, "symmetry": "E (⊥ c)", "relative_intensity": 0, "raman_active": true, "kinetic_energy": "Pt 66%, Bi 22%", "motion": "stretches Pt–Bi"}, {"frequency_cm-1": 141, "symmetry": "E (⊥ c)", "relative_intensity": 9, "raman_active": true, "kinetic_energy": "Pt 52%, Bi 44%", "motion": "stretches Pt–Bi"}, {"frequency_cm-1": 154, "symmetry": "E (⊥ c)", "relative_intensity": 18, "raman_active": true, "kinetic_energy": "Zr 79%"}, {"frequency_cm-1": 166, "symmetry": "B2 (∥ c)", "relative_intensity": 0, "raman_active": true, "kinetic_energy": "Zr 64%, Bi 34%"}, {"frequency_cm-1": 176, "symmetry": "E (⊥ c)", "relative_intensity": 1, "raman_active": true, "kinetic_energy": "Zr 56%, Fe 18%, Bi 18%"}, {"frequency_cm-1": 190, "symmetry": "A2", "relative_intensity": null, "raman_active": false, "kinetic_energy": "Zr 71%, Bi 29%"}, {"frequency_cm-1": 191, "symmetry": "B2 (∥ c)", "relative_intensity": 11, "raman_active": true, "kinetic_energy": "Zr 42%, Fe 26%, Bi 25%", "motion": "stretches Fe–Bi"}, {"frequency_cm-1": 197, "symmetry": "B1", "relative_intensity": null, "raman_active": true, "kinetic_energy": "Zr 71%, Bi 23%"}, {"frequency_cm-1": 199, "symmetry": "E (⊥ c)", "relative_intensity": 5, "raman_active": true, "kinetic_energy": "Zr 77%, Bi 15%"}, {"frequency_cm-1": 211, "symmetry": "A1", "relative_intensity": null, "raman_active": true, "kinetic_energy": "Zr 78%, Bi 22%"}, {"frequency_cm-1": 213, "symmetry": "B2 (∥ c)", "relative_intensity": 52, "raman_active": true, "kinetic_energy": "Fe 58%, Zr 36%", "motion": "stretches Fe–Bi"}, {"frequency_cm-1": 215, "symmetry": "A2", "relative_intensity": null, "raman_active": false, "kinetic_energy": "Zr 81%, Bi 19%"}, {"frequency_cm-1": 217, "symmetry": "E (⊥ c)", "relative_intensity": 13, "raman_active": true, "kinetic_energy": "Fe 75%, Zr 21%", "motion": "stretches Fe–Bi"}, {"frequency_cm-1": 233, "symmetry": "E (⊥ c)", "relative_intensity": 100, "raman_active": true, "kinetic_energy": "Fe 82%", "motion": "stretches Fe–Bi"}, {"frequency_cm-1": 239, "symmetry": "B1", "relative_intensity": null, "raman_active": true, "kinetic_energy": "Fe 97%", "motion": "stretches Fe–Bi"}]}, "ground_state": {"method": "r²SCAN", "program": "dft", "energy_above_hull_meV_per_atom": 71, "magnetic_order": "none"}, "notes_on_the_results": {"notes": ["The Born charges, as means over directions and each element's atoms, are 2.95 for Zr, −6.79 for Fe, −3.47 for Pt and 2.18 for Bi. A line's dipole needn't follow from the mean Born charges, since their principal values run from 2.12 to 3.83 for Zr.", "The remaining notes are on the crystal's structure and ground state.", "Spin–orbit coupling narrows the gap in r²SCAN little, if at all. In our tests on such compounds of Pb, Bi or Po, that gap was typically 20 to 30% narrower than HSE06's, which may itself be too wide."]}, "run_times": {"this_property": ["r²SCAN DFPT Γ-point phonons, permittivity and Born charges with their ground state (12 atoms, 5×5×5 k-mesh, further k-points of its own for the field's response): 96 s on 16 vCPUs (Intel Xeon)."]}}